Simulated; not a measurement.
{"formula": "MnNbTe4", "space_group": "P2/m", "property": "relaxed structure and formation energy", "method": {"name": "r²SCAN+rVV10", "program": "dft", "known_error": "On layered crystals in our tests, it missed measured formation enthalpies by 0.08 eV per atom and volumes by 1.9% on average. Its competing phases and elements may have used any of our builds. Put on one zero, their energies agreed within 0.13 meV per atom in nine of ten, but about one magnetic run in fifty ended in another state."}, "notes": ["A learned potential took the relaxation's first steps, and DFT finished it. No distortion of lower symmetry was looked for, except any that an order of spins or orbitals brings, so the crystal may be unstable against one.", "The values with spin–orbit coupling rest on a further run, with no atom moved and the spins started along c. All the others leave it out.", "The hull is built from a list of measured and predicted phases of these elements, in the same method. Most of those were relaxed by a learned potential and then loosely by DFT, which in a few left the potential's cell as it was.", "In our tests the cohesive energies of 22 transition metals missed by 0.4 eV per atom on average, and a compound carries its elements' errors in proportion.", "The states at the Fermi level are averaged over about 0.1 eV.", "A label such as Te1 counts that element's sites, in the structure's order.", "The formation energy is relative to antiferromagnetic δ-Mn (lower in r²SCAN+rVV10 than its usual form), bcc Nb and trigonal Te.", "Our list of phases has no other structure of this formula, so none was compared.", "r²SCAN+rVV10 can give a metal moments that are too large, or that the real one lacks, and can choose the wrong order."], "caution": "Some of these results are doubtful; see the notes after them.", "values": {"formation_energy_eV_per_atom": -0.421, "energy_above_hull_meV_per_atom": 65, "cohesive_energy_eV_per_atom": 3.8, "band_gap_eV": 0.0, "states_at_fermi_level_per_eV_per_atom": 0.37, "unenhanced_sommerfeld_coefficient_mJ_per_K2_per_mol_of_atoms": 0.87, "density_g_per_cm3": 6.58, "volume_Å3_per_atom": 27.68, "magnetic_order": "ferromagnetic", "kind_of_order_is_decided_in_this_method": false, "net_moment_μB_per_formula_unit": 4.14, "formation_energy_with_spin_orbit_eV_per_atom": -0.42, "band_gap_with_spin_orbit_eV": 0.0, "states_at_fermi_level_with_spin_orbit_per_eV_per_atom": 0.38, "dimensions_of_bonding": 2, "is_polar": false, "nearest_neighbours_Å": {"Mn–Te": 2.71, "Nb–Te": 2.8}, "neighbours": {"Mn": "6 Te (4 at 2.71 and 2 at 2.83 Å) [MnTe₆ octahedron]", "Nb": "6 Te at 2.80 Å [NbTe₆ octahedron, angles 86 to 94°]", "Te1": "2 Nb at 2.80 Å and 1 Mn at 2.83 Å", "Te2": "2 Mn at 2.71 Å and 1 Nb at 2.80 Å"}, "shortest_distances_of_other_pairs_Å": {"Mn–Mn": 3.8, "Nb–Nb": 3.8, "Mn–Nb": 3.91}, "lowest_mixture_of_other_formulas": [{"formula": "NbTe4", "space_group": "P4/ncc", "share_of_atoms": 0.417, "formation_energy_eV_per_atom": -0.385, "structure_is_from": "the Materials Project"}, {"formula": "MnTe", "space_group": "P4/nmm", "share_of_atoms": 0.333, "formation_energy_eV_per_atom": -0.568, "structure_is_from": "our own calculations"}, {"formula": "NbTe2", "space_group": "C2/m", "share_of_atoms": 0.25, "formation_energy_eV_per_atom": -0.547, "structure_is_from": "the Materials Project"}], "energy_above_that_mixture_meV_per_atom": 65}, "structure": {"cell": {"a": 6.834, "b": 3.802, "c": 6.391, "beta": 90.52}, "sites": [["Mn", "1a", 0, 0, 0], ["Nb", "1e", 0.5, 0.5, 0], ["Te", "2m", 0.3337, 0, 0.2661], ["Te", "2n", 0.1604, 0.5, 0.752]], "relaxed_in": "r²SCAN+rVV10", "before_relaxation": {"source": "a calculated one from the Alexandria database", "space_group": "P2/m", "cell": {"a": 6.516, "b": 3.713, "c": 7.158, "beta": 90.19}, "sites": [["Mn", "1a", 0, 0, 0], ["Nb", "1e", 0.5, 0.5, 0], ["Te", "2m", 0.3206, 0, 0.2459], ["Te", "2n", 0.1577, 0.5, 0.7641]]}}, "notes_on_the_results": {"notes": ["Through its 6 Te, Mn shares edges with 2 Mn and 4 Nb. Through its 6 Te, Nb shares edges with 4 Mn and 2 Nb.", "The strongest bonds, judged by their lengths, form layers, and the shortest contact between those is Te–Te at 3.74 Å.", "The MnTe in the mixture lies 12 meV per atom below its usual form, which is in space group P6_3/mmc (COD 1537607).", "The magnetic order is undecided, since the lowest states are too close to rank with confidence."]}, "run_times": {"relaxation_and_ground_state": ["The learned potential PET-OMat, first guess at the structure, which DFT may not use (6 atoms): 10 s on 4 vCPUs (AMD EPYC).", "r²SCAN+rVV10 single point (6 atoms, 60 k-points, spin-polarised): 13 s on 4 vCPUs (AMD EPYC).", "r²SCAN+rVV10 single point, 22 runs (spin-polarised, light settings): from 6 s (6 atoms, 252 k-points) to 43 s (12 atoms, 150 k-points) on 16 vCPUs (AMD EPYC), summing to 6.7 min.", "r²SCAN+rVV10 relaxation, 7 runs (spin-polarised): from 25 s (6 atoms, 216 k-points, 6 steps) to 1.7 min (24 atoms, 128 k-points, 6 steps) on 16 vCPUs (AMD EPYC), summing to 5.5 min.", "r²SCAN+rVV10 single point (12 atoms, 126 k-points, spin-polarised, light settings): 66 s on 16 vCPUs (AMD EPYC).", "r²SCAN+rVV10 single point with band energies (6 atoms, 512 k-points, bands at 374 k-points, spin-polarised): 26 s on 16 vCPUs (AMD EPYC).", "r²SCAN+rVV10 single point with density of states (6 atoms, 120 k-points, 960-point k-mesh for the density of states, spin-polarised): 13 s on 16 vCPUs (AMD EPYC).", "r²SCAN+rVV10+SOC single point with density of states (6 atoms, 120 k-points, 960-point k-mesh for the density of states): 40 s on 16 vCPUs (AMD EPYC).", "Together these used 3.9 vCPU-hours."]}}